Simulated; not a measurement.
{"formula": "TbPO4", "space_group": "I4_1/amd", "property": "relaxed structure and formation energy", "method": {"name": "r²SCAN", "program": "our DFT code", "known_error": "On compounds of trivalent lanthanides with 4f in the core in our tests, it missed measured volumes by 1.5% and five formation enthalpies by 0.1 eV per atom on average. Its competing phases and elements may have used any of our builds. Put on one zero, their energies agreed within 0.13 meV per atom in nine of ten, but about one magnetic run in fifty ended in another state."}, "notes": ["A learned potential took the relaxation's first steps, and DFT finished it. No distortion of lower symmetry was looked for, except any that an order of spins or orbitals brings, so the crystal may be unstable against one.", "The hull is built from a list of measured and predicted phases of these elements, in the same method. Most of those were relaxed by a learned potential and then loosely by DFT, which in a few left the potential's cell as it was.", "Tb is calculated as trivalent, with its 4f electrons held in the core, so their moment and levels are left out. Its PAW file is pslibrary's, regenerated with an added f projector that was set by agreement with VASP.", "Holding 4f in the core leaves false steps in formation energy from one lanthanide to the next. In our tests against measurement, and relative to La₂O₃, the sesquioxides in plain r²SCAN are bound too weakly by 0.4 eV for each Pr, 0.25 for Nd and 0.1 for Sm, and too strongly by up to 0.1 for Tb to Er and 0.2 for Tm. Gd's and Lu's, with 4f in the valence, are 0.15 and 0.2 too weak on that scale. The steps are smaller in alloys. The energy above the hull mostly cancels these steps. A frozen 4f shell overstates the lanthanides' contraction. In our r²SCAN tests against measured cells, insulators' volumes were typically 2% too large with Pr or Nd and 1 to 2% too small with Dy to Tm, against 0.5% too large with Y, La or Lu. Tb's filled 4f level can really lie above the anions' bands, and narrow the gap greatly. Tb₂O₃'s measured optical gap is 3.8 eV (quoted by Gillen et al., arXiv:1208.0503), while in our test HSE06 gave 5.1 with Tb's 4f shell frozen.", "The gap in r²SCAN is usually too narrow, unless a real 4f level lies inside it."], "values": {"formation_energy_eV_per_atom": -3.314, "energy_above_hull_meV_per_atom": 0, "band_gap_eV": 6.68, "gap_is_direct": false, "least_direct_gap_eV": 6.83, "density_g_per_cm3": 5.82, "volume_Å3_per_atom": 12.08, "magnetic_order_without_4f_moments": "none", "dimensions_of_bonding": 3, "is_polar": false, "nearest_neighbours_Å": {"P–O": 1.54, "Tb–O": 2.32}, "neighbours": {"Tb": "8 O (4 at 2.32 and 4 at 2.39 Å) [distorted TbO₈ triangular dodecahedron]", "P": "4 O at 1.54 Å", "O": "1 P at 1.54 Å and 2 Tb at 2.32 and 2.39 Å"}, "shortest_distances_of_other_pairs_Å": {"Tb–Tb": 3.78}, "lowest_mixture_of_other_formulas": [{"formula": "Tb2P4O13", "space_group": "C222_1", "share_of_atoms": 0.792, "formation_energy_eV_per_atom": -2.911, "structure_is_by_analogy": true}, {"formula": "Tb2O3", "space_group": "Ia-3", "share_of_atoms": 0.208, "formation_energy_eV_per_atom": -3.871, "structure_is_from": "the Materials Project"}], "energy_above_that_mixture_meV_per_atom": -203}, "measured": ["Measured at an unlisted temperature: a = 6.931 Å and c = 6.061 Å (Ni et al., American Mineralogist 80, 21, 1995; COD 9001655). The relaxed volume is 0.5% smaller. In the measured cell, the relaxed fractional coordinates put every atom within 0.01 Å of its measured place.", "The measured enthalpy of formation is −3.401 eV per atom, at 298 K, by oxide-melt solution calorimetry, taken here to be of the form with space group I4_1/amd (quoted by Gysi et al., Chemical Geology, 2021). Measured enthalpies take phosphorus as white or red, and white lies well above the black form that is calculated.", "The measured magnetic order is antiferromagnetic, in a phase distorted from the tetragonal one, by optical absorption spectroscopy, on a single crystal, at low temperature (Böhm et al., Physica Status Solidi (b), 1972). The calculation holds the 4f electrons of Tb in the core, and so leaves out their moments.", "The measured Néel temperature is 2.28 K, by neutron diffraction, on a single crystal (Nägele et al., Zeitschrift für Physik B Condensed Matter, 1980). The calculation holds the 4f electrons of Tb in the core, and so leaves out their moments.", "The measured direction of the moments is tilted away from c within the (110) plane, below 2.15 K, by neutron diffraction, on a single crystal (Nägele et al., Zeitschrift für Physik B Condensed Matter, 1980). The calculation holds the 4f electrons of Tb in the core, and so leaves out their moments.", "The measured heat capacity is 17.55 J/(K·mol of atoms), at 298 K, from a fit to adiabatic calorimetry (assessed by Gysi et al., Chemical Geology, 2021).", "A measured enthalpy of formation is usually for about 298 K, and from the elements in their standard states. It includes zero-point motion and the heat that the compound and its elements take up from 0 K, which a calculated formation energy leaves out.", "A real order can be non-collinear, or repeat over a longer distance than any of the few arrangements that are calculated.", "Measured: formation enthalpy -1969 kJ/mol (powder, 298.15 K, oxide-melt solution calorimetry).", "Measured: formation enthalpy -3.401 eV/atom (powder, 298.15 K, oxide-melt solution calorimetry).", "Measured: volume 12.18 Å³/atom (diffraction).", "Measured: volume 12.13 Å³/atom (diffraction).", "Measured: volume 12.19 Å³/atom (diffraction)."], "structure": {"origin_choice": 2, "cell": {"a": 6.925, "c": 6.044}, "sites": [["Tb", "4a", 0, 0.75, 0.125], ["P", "4b", 0, 0.25, 0.375], ["O", "16h", 0, 0.0757, 0.2164]], "relaxed_in": "r²SCAN", "before_relaxation": {"source": "a measured one from the Crystallography Open Database", "space_group": "I4_1/amd", "origin_choice": 2, "cell": {"a": 6.931, "c": 6.061}, "sites": [["Tb", "4a", 0, 0.75, 0.125], ["P", "4b", 0, 0.25, 0.375], ["O", "16h", 0, 0.0764, 0.2175]]}}, "notes_on_the_results": {"notes": ["Through its 8 O, Tb shares edges with 4 Tb and 2 P, and corners with 4 P. Through its 4 O, P shares edges with 2 Tb, and corners with 4 Tb.", "The formation energy is relative to hcp Tb (taken without spin, though weak 5d moments would lower that metal by about 20 meV per atom in r²SCAN with 4f frozen), black P (measured enthalpies usually start from red P or else from white P, which lies higher) and O₂ molecules.", "Only estimates put some other structures of this formula higher, so one may still be lower. They rest partly on a stored DFT result in VASP's r²SCAN, shifted by a fit to the scale of our DFT code's r²SCAN, and partly on a structure that a learned potential relaxed, and DFT didn't. The nearest are in space groups P2_1/c and P3_121, and are estimated to lie about 30 and 50 meV per atom higher.", "The relaxed crystal is itself among the listed phases, one from the Materials Project, and the Materials Project or the COD lists a sample in its space group.", "No moments survive from a start with parallel spins.", "The band gap is indirect, from Γ to a point near k = (0.33, 0.33, 0). The least direct gap lies at Γ. Here k is in the reciprocal axes of the conventional cell."]}, "run_times": {"relaxation_and_ground_state": ["Our DFT code, r²SCAN single point, 2 runs (12 atoms): 6 s (4×4×4 k-mesh, spin-polarised) and 18 s (256 k-points) on 4 vCPUs.", "Our DFT code, r²SCAN relaxation (12 atoms, 4×4×4 k-mesh, 5 steps): 3 s on one H100 GPU.", "Our DFT code, r²SCAN single point with band energies (12 atoms, 4×4×4 k-mesh, bands at 61 k-points): 3 s on one H100 GPU.", "Our DFT code, r²SCAN single point with band energies, 2 runs (12 atoms, 4×4×4 k-mesh): 6 s (bands at 23 k-points) and 6 s (bands at 10 k-points) on 4 vCPUs (Intel Xeon 6975P-C).", "Together these used 2.4 vCPU-minutes and 6 s of an H100."]}}